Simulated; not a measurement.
{"formula": "LaPdF6", "space_group": "P-1", "property": "dielectric response", "method": {"name": "r²SCAN finite displacements for the vibrations and the Born charges, by forces and Berry phases, and HSE06 perturbation theory for the electronic permittivity, at 0 K, in its magnetic order", "program": "dft", "known_error": "In our tests of this method on magnetic insulators in which HSE06 gave a value, most of them with a U, the electronic permittivity was typically 5% from the measured one (12 crystals, whose mean errors reached 10%), and the static one typically 7% (15, many measured at room temperature, whose mean errors reached 21%), but no tested crystal had a moment on a 4d or 5d metal."}, "notes": ["Perturbation theory here doesn't take r²SCAN with spin, so the electronic permittivity is HSE06's, on the same structure.", "The indices and the reflectance, at normal incidence, hold well below the gap and above the vibrations, and the polarisability is by Clausius and Mossotti's relation. A single permittivity is a mean over directions, and the single index and the reflectance follow from the mean electronic permittivity. The principal indices are listed lowest first, and the birefringence is their spread.", "Tensors have x along a and y in the plane of a and b, and a Born tensor is that of the atom at its site's listed position, with a row for each direction of the field. An element's sites are numbered in the structure's order.", "The listed frequencies are harmonic, at Γ and transverse, with each degenerate set given once. Stability away from Γ wasn't calculated.", "The remaining notes are on the crystal's structure and ground state.", "r²SCAN can choose the wrong magnetic order, or give one to a crystal that really has none."], "caution": "The crystal's structure or ground state is in some doubt; see the notes after the results.", "values": {"static_permittivity": 10.2, "electronic_permittivity": 2.92, "ionic_permittivity": 7.33, "refractive_index": 1.71, "principal_refractive_indices": [1.633, 1.682, 1.803], "birefringence": 0.17, "reflectance_below_the_gap": 0.068, "electronic_polarisability_Å3_per_formula_unit": 10.1, "static_permittivity_tensor": [[10.4, 0.1, -0.33], [0.1, 10.5, -1.88], [-0.33, -1.88, 9.8]], "electronic_permittivity_tensor": [[2.76, 0.03, -0.17], [0.03, 2.92, -0.2], [-0.17, -0.2, 3.07]], "born_charges_e": [{"site": "La", "mean": 4.41, "tensor": [[4.36, -0.42, -0.59], [-0.15, 4.29, -0.49], [-0.06, -0.03, 4.57]]}, {"site": "Pd", "mean": 2.84, "tensor": [[2.48, 0.23, -0.34], [0.08, 2.91, -0.28], [-0.62, -0.4, 3.13]]}, {"site": "F1", "mean": -1.2, "tensor": [[-0.84, 0.41, 0.55], [0.34, -1.37, -0.6], [0.5, -0.68, -1.4]]}, {"site": "F2", "mean": -1.04, "tensor": [[-0.87, -0.55, 0.24], [-0.53, -1.23, 0.41], [0.18, 0.29, -1.02]]}, {"site": "F3", "mean": -1.38, "tensor": [[-1.71, 0.24, -0.33], [0.22, -1.0, 0.57], [-0.34, 0.61, -1.43]]}], "infrared_active_frequencies_cm-1": [96, 134, 156, 184, 196, 238, 246, 281, 303, 317, 507, 546], "permittivity_that_each_adds": [1.62, 1.61, 0.99, 0.24, 0.87, 0.04, 0.47, 0.04, 0.41, 0.5, 0.36, 0.18], "other_optical_frequencies_cm-1": [108, 160, 216, 231, 265, 288, 389, 463, 552], "highest_polar_longitudinal_frequency_cm-1": 607}, "structure": {"cell": {"a": 4.288, "b": 4.801, "c": 5.583, "alpha": 80.09, "beta": 73.48, "gamma": 89.87}, "sites": [["La", "1a", 0, 0, 0], ["Pd", "1h", 0.5, 0.5, 0.5], ["F", "2i", 0.1421, 0.6061, 0.772], ["F", "2i", 0.2223, 0.1691, 0.5341], ["F", "2i", 0.4336, 0.7698, 0.1549]], "relaxed_in": "r²SCAN", "starting_structure": "a calculated one from the Alexandria database"}, "ground_state": {"method": "r²SCAN", "program": "dft", "energy_above_hull_meV_per_atom": 75, "magnetic_order": "antiferromagnetic"}, "notes_on_the_results": {"notes": ["Of the 7.33 that the ions add to the mean permittivity, 1.62 comes from the vibration at 96 cm⁻¹ (kinetic energy 56% La, 28% Pd and 16% F), 1.61 from that at 134 cm⁻¹ (56% La, 29% F and 15% Pd) and 0.99 from that at 156 cm⁻¹ (52% La, 28% F and 20% Pd). The polar vibrations' mean frequency, weighted by what each adds and taken over inverse squares, is 144 cm⁻¹.", "The lowest optical vibration's kinetic energy is 56% La, 28% Pd and 16% F, and the highest one's 100% F.", "The structure's symmetry forbids piezoelectricity.", "For comparison, the crystal was relaxed again and calculated wholly in PBEsol, with a U of 3.5 eV on Pd. Its volume there is 1.5% larger. Its gap on the k-mesh is then 1.91 eV. That gives a mean electronic permittivity of 3.37 and a static one of 10.6, with the lowest vibration at 95 cm⁻¹. That relaxation, and any run in PBEsol with phonons or Berry phases, count in this record's times, but not in its values.", "The remaining notes are on the crystal's structure and ground state.", "The crystal's relaxation moved far from the starting structure.", "Without a U, the gap in r²SCAN of a compound with moments on an open d shell can be several times too narrow."]}, "run_times": {"this_property": ["r²SCAN finite-difference Γ-point phonons with their ground state (16 atoms, 80 k-points, spin-polarised): 6.5 min on 16 vCPUs (Intel Xeon).", "r²SCAN single point with Berry-phase polarisation, 25 runs (16 atoms, 126 k-points, spin-polarised): 11 to 46 s each on 16 vCPUs, summing to 13 min.", "HSE06 single point (16 atoms, 24 k-points, spin-polarised): 56 s on 16 vCPUs (Intel Xeon).", "HSE06 DFPT permittivity and Born charges with their ground state (16 atoms, 24 k-points, further k-points of its own for the field's response, spin-polarised): 4.6 min on 32 vCPUs (Intel Xeon).", "PBEsol+U single point, 4 runs (16 atoms, spin-polarised): from 10 s (32 k-points, light settings) to 19 s (48 k-points) on 4 vCPUs (Intel Xeon), summing to 55 s.", "PBEsol+U single point (16 atoms, 192 k-points, spin-polarised): 19 s on 16 vCPUs (Intel Xeon).", "PBEsol+U search for the lowest filling of the orbitals, 2 runs (16 atoms, 12 k-points, spin-polarised, light settings): 6 to 19 s each on 4 vCPUs (Intel Xeon).", "PBEsol+U relaxation (16 atoms, 48 k-points, spin-polarised, 10 steps): 19 s on 16 vCPUs (Intel Xeon).", "PBEsol+U single point with band energies, 2 runs (16 atoms, 192 k-points, spin-polarised): 10 s (bands at 52 k-points) and 19 s (bands at 186 k-points) on 16 vCPUs (AMD EPYC).", "PBEsol+U DFPT Γ-point phonons, permittivity and Born charges with their ground state (16 atoms, 72 k-points, further k-points of its own for the field's response, spin-polarised): 89 s on 16 vCPUs (Intel Xeon).", "Together these used 8.7 vCPU-hours."]}}